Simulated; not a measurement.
{"material": "amorphous Hf₇₆Sr₂₄ oxide", "family": "amorphous high-κ oxides", "design": {"base": "Hf", "second": "Sr", "second_percent": 24, "third": null, "third_percent": 0, "fourth": null, "fourth_percent": 0, "nitrogen": 0}, "nominal_atomic_percent": {"Hf": 27.54, "O": 63.77, "Sr": 8.7}, "method": "The learned potential PET-MAD-S 1.6 cooled 6 melts of about 101 atoms (starting temperature 4300 to 4500 K) at 96 to 300 K/ps, with its pressure corrected to DFT's, to 45% of their starting temperature, and then to 300 K in a few ps. r²SCAN+rVV10 then relaxed each glass's atoms and volume at 0 K. Springs kept the hot anions from pairing. So fast a quench leaves more disorder than a real glass has, and the composition may really crystallise or unmix. VASP then calculated the cells in r²SCAN+rVV10 at one k-point, without spin. A cell counts as relaxed if no force is over 0.15 eV/Å. A learned potential proposes how the ions follow a strain or a field, and directions in which it slides are pinned. That can leave one cell's modulus a fifth too high. The moduli are Voigt's averages, an upper bound. Neighbours are counted within 1.32 times the cation's usual distance to its three nearest anions, and their means are over the cations. The mean bond length averages each kind of bond's median. The formation energy is from the elements' crystals and molecules, whose runs had their own cutoff and k-meshes, with no correction. The electrons' responses are plain r²SCAN's. The spectrum is of independent electrons on a finer mesh, with the empty bands raised by HSE06's shift. Tauc's line is fitted where α is 30,000 to 200,000 per cm, and no gap is given where it ends well below the cells' lowest transitions. The index is at 633 nm, from ε∞ in a finite field, with that spectrum's dispersion.", "check_against_measurements": {"summary": "Against measurements on dense films and bulk glasses of oxides and oxynitrides, this method's mean error, and its root-mean-square error in a change, were: density 1% low and 5% (45 cases); Young's modulus 18% low and 21% (29 cases); index 1% high and 3% (34 cases); dielectric constant κ 3% low and 37% (76 cases); Tauc gap 13% low and 23% (31 cases, and 1 with no value). Over amorphous materials of all sorts, they were 1% high and 2% for 50 bond lengths, and 1% high and 13% for 53 coordination numbers. No formation energy or thermal conductivity was compared.", "properties": {"density": {"bar": "met", "least_change_taken_as_resolved": "12%"}, "Young's modulus": {"bar": "missed, with an error in a change of 21% (23% among films), against a bar of 11% and 64% for predicting no change", "least_change_taken_as_resolved": "26%"}, "refractive index": {"bar": "missed, with an error in a change of 4.1% among films, against a bar of 3.5% and 19% for predicting no change", "least_change_taken_as_resolved": "7%"}, "dielectric constant κ": {"bar": "missed, with an error in a change of 37% (45% among films), against a bar of 15% and 90% for predicting no change", "least_change_taken_as_resolved": "57%"}, "Tauc gap": {"bar": "missed, with an error in a change of 23%, against a bar of 9% and 39% for predicting no change", "least_change_taken_as_resolved": "26%"}, "mean bond length": {"bar": "missed, with an error in a change of 2.7% among films, against a bar of 2% and 22% for predicting no change", "least_change_taken_as_resolved": "4%"}, "mean coordination number": {"bar": "missed, with an error in a change of 13% (15% among films), against a bar of 10% and 69% for predicting no change", "least_change_taken_as_resolved": "17%"}}}, "density_g_per_cm3": {"mean": 8.196, "standard_error": 0.11, "cells": 6}, "youngs_modulus_gpa": {"mean": 117.101, "standard_error": 6.068, "cells": 6}, "refractive_index": {"mean": 1.987, "standard_error": 0.015, "cells": 4}, "static_dielectric_constant": {"mean": 17.336, "standard_error": 0.523, "cells": 4}, "tauc_gap_ev": {"mean": 5.559, "standard_error": 0.045, "cells": 4}, "mean_coordination": {"mean": 6.468, "standard_error": 0.08, "cells": 6}, "mean_bond_length_angstrom": {"mean": 2.23, "standard_error": 0.007, "cells": 6}, "formation_energy_ev_per_atom": {"mean": -3.659, "standard_error": 0.006, "cells": 6}, "reuss_lower_bound_on_youngs_modulus_gpa": 102.747, "neighbours": {"Hf": {"O": {"number": 6.18, "median_distance_angstrom": 2.097}}, "O": {"Hf": {"number": 2.667, "median_distance_angstrom": 2.097}, "Sr": {"number": 1.01, "median_distance_angstrom": 2.582}}, "Sr": {"O": {"number": 7.377, "median_distance_angstrom": 2.582}}}, "spectrum": {"note": "Near and below the gap it includes the defect states that so fast a quench leaves.", "photon_energy_ev": [4.6, 5.1, 5.6, 6.1, 6.6, 7.1, 7.6, 8.1, 8.6], "epsilon_2": [0.0, 0.001, 0.052, 0.424, 1.488, 2.907, 4.118, 4.827, 4.932]}, "notes_on_the_results": {"remarks": ["1 of the 6 melts showed Bragg peaks at first, and ended amorphous only when cooled again, faster.", "HSE06's highest filled and lowest empty levels at Γ, which may be a defect's, lie 5.30, 5.20, 5.22, 5.45 eV apart in the cells. It puts the six levels on each side of the gap 1.08 eV further apart, on average, than r²SCAN does.", "Tauc's line is fitted to the cells' mean r²SCAN spectrum of independent electrons, raised by that much, where α is 30,000 to 200,000 cm⁻¹. α first reaches 10,000 cm⁻¹ at 5.70 eV and 100,000 cm⁻¹ at 6.35 eV.", "The cells' own indices are 2.004, 1.971, 1.955, 2.019, and those cells' mean density is 8.085 g/cm³."]}, "run_times": ["melt and quench on the learned potential PET-MAD-S 1.6 (with VASP's single points, to correct its pressure), 6 runs (99 to 102 atoms): 6,601 to 10,725 s each on 4 vCPUs (AMD EPYC).", "r²SCAN+rVV10 relaxation in VASP, 6 runs (99 to 102 atoms): 475 to 1,347 s each on 16 vCPUs (AMD EPYC, Intel Xeon).", "r²SCAN response to a field in VASP, 4 runs (100 to 102 atoms): 1,695 to 5,933 s each on 16 vCPUs (AMD EPYC, Intel Xeon).", "r²SCAN+rVV10 force constants in VASP, 4 runs (100 to 102 atoms): 887 to 1,777 s each on 16 vCPUs (AMD EPYC, Intel Xeon).", "r²SCAN+rVV10 elastic constants in VASP, 6 runs (99 to 102 atoms): 912 to 1,689 s each on 16 vCPUs (AMD EPYC, Intel Xeon).", "HSE06 levels in VASP, 4 runs (100 to 102 atoms): 332 to 746 s each on 16 vCPUs (AMD EPYC).", "r²SCAN optical spectrum in VASP, 4 runs (100 to 102 atoms): 621 to 1,108 s each on 16 vCPUs (AMD EPYC)."]}